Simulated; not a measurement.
{"formula": "Mg3HfIr4", "space_group": "P4/mmm", "property": "orbital make-up of the electronic states", "method": {"name": "r²SCAN, with Löwdin's projections of the states", "program": "our DFT code", "known_error": "In our tests on 61 crystals, our DFT code and VASP agreed within 0.05 eV on a centre and 1 point on a share nine times in ten, but another choice of orbitals often changes a share by 10 to 60% of itself, and typically moves a centre by 0.1 eV, or by 0.3 for an early metal's d and 0.7 for a metal's p."}, "notes": ["Our DFT code projects the states on free atoms' orbitals, made orthogonal by Löwdin's method, and our own script averages over energy, so counts and shares are approximate.", "A shell's centre is the mean energy of the middle 80% of its filled states, over all its element's atoms, and its marks are the means around their 10% and 90% points. Its count includes its share of the bonds, so a formally empty shell has one too.", "Energies are from the Fermi level, and states are counted down to −12 eV, or −17 for Hf 5d. A shell may have gaps between its marks, so its centre is a mean and needn't be a level. Weight in a distant band can pull a mark far out, and the centre too.", "Densities of states are of both spins, and are converged to about 5%, except beside narrow peaks and in dips. Those at the Fermi level are averaged over about 0.1 eV, so beside a steep edge they take in its tail.", "The rest of the states lies in shells that aren't named, such as most elements' outer s, or in no orbital, as between the atoms. Most metals' empty p shells aren't projected on, so their neighbours' counts and shares take in part of that weight.", "These states are calculated without spin–orbit coupling, which would split Hf 5d and Ir 5d."], "values": {"filled_shells": {"Hf 5d": {"electrons_per_atom": 3.1, "centre_eV": -3.08, "lower_mark_eV": -4.9, "upper_mark_eV": -0.8}, "Ir 5d": {"electrons_per_atom": 8.4, "centre_eV": -2.34, "lower_mark_eV": -4.2, "upper_mark_eV": -0.8}}, "states_at_the_fermi_level_per_eV_per_atom": 0.32, "mean_states_per_eV_per_atom_in_ranges_from_the_fermi_level": {"−1.5 to 0 eV": 1.01, "−0.3 to 0 eV": 0.4, "0 to 0.3 eV": 0.28, "0 to 1.5 eV": 0.19}, "shares_at_the_fermi_level_percent": {"Ir 5d": 50, "Hf 5d": 13, "the rest": 37}, "states_at_the_fermi_level_per_eV_per_atom_of_its_element": {"Hf 5d": 0.33, "Ir 5d": 0.32}}, "structure": {"cell": {"a": 4.428, "c": 6.261}, "sites": [["Mg", "1a", 0, 0, 0], ["Mg", "1b", 0, 0, 0.5], ["Mg", "1c", 0.5, 0.5, 0], ["Hf", "1d", 0.5, 0.5, 0.5], ["Ir", "4i", 0, 0.5, 0.2461]], "relaxed_in": "r²SCAN", "starting_structure": "a calculated one from the Alexandria database"}, "ground_state": {"method": "r²SCAN", "program": "our DFT code", "energy_above_hull_meV_per_atom": 9, "magnetic_order": "none"}, "notes_on_the_results": {"notes": ["Within 1.5 eV of the Fermi level the density of states, per eV and atom and averaged over about 0.1 eV, is highest (1.69) at −1.30 eV. Within 1.5 eV of the Fermi level it is lowest (0.13) at +1.00 eV."]}, "run_times": {"this_property": ["Our DFT code, r²SCAN single point with density of states (8 atoms, 384 k-points, 2,475-point k-mesh for the density of states): 13 s on 16 vCPUs (AMD EPYC)."]}}